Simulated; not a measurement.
{"formula": "La6Ge2VS14", "space_group": "P3", "property": "band gap", "method": {"name": "HSE06, without phonons or spin–orbit coupling", "program": "dft", "known_error": "In our tests on 44 magnetic insulators of 3d metals, HSE06 missed the measured gap, mostly an edge of absorption, by 0.7 eV on average, and was usually too wide."}, "notes": ["Whether the gap is direct is judged in the zone of the magnetic cell, which is twice as large as the crystal's primitive cell and folds its bands.", "HSE06 can open a false gap in a magnetic chalcogenide, pnictide or intermetallic compound of V, Cr, Fe, Co or Ni that is really a metal, or make a real gap far too wide: in one of our tests three times the measured one.", "The remaining notes are on the crystal's structure and ground state.", "r²SCAN can choose the wrong magnetic order, or give one to a crystal that really has none."], "values": {"band_gap_eV": 2.22, "gap_type": "indirect, but nearly direct", "least_direct_gap_eV": 2.23}, "structure": {"cell": {"a": 10.37, "c": 5.846}, "sites": [["La", "3d", 0.0219, 0.4592, 0], ["La", "3d", 0.3102, 0.2082, 0.5031], ["Ge", "1a", 0, 0, 0.9219], ["Ge", "1b", "1/3", "2/3", 0.4142], ["V", "1c", "2/3", "1/3", 0.2688], ["S", "1a", 0, 0, 0.2942], ["S", "1b", "1/3", "2/3", 0.7869], ["S", "3d", 0.0789, 0.2251, 0.7738], ["S", "3d", 0.1887, 0.7475, 0.2675], ["S", "3d", 0.4269, 0.2474, 0.0332], ["S", "3d", 0.5096, 0.0936, 0.5003]], "relaxed_in": "r²SCAN", "starting_structure": "a guess, made by putting other elements into another crystal's structure, and relaxing or resizing it with learned potentials"}, "ground_state": {"method": "r²SCAN", "program": "dft", "energy_above_hull_meV_per_atom": 0, "band_gap_eV": 1.26, "magnetic_order": "antiferromagnetic"}, "run_times": {"this_property": ["HSE06 single point with band energies (46 atoms, 8 k-points, bands at 5 k-points, spin-polarised): 5.0 min on 32 vCPUs (AMD EPYC)."]}}